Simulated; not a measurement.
{"material": "amorphous SiO₂/largely crystalline HfO₂ with an oxide layer of 75% Y and 25% La", "family": "dipole layers between amorphous silica and largely crystalline hafnia", "design": {"dopant": "Y", "codopant": "La", "share": 25}, "added_cations_1e14_per_cm2": {"La": 1.81, "Y": 5.44}, "method": "Learned potentials made this structure. NEP89 quenched the two films, and PET-MAD relaxed them, and then, with every mass set to 25 u, melted the middle of the stack at 5000 K, held it at 3200 K for 4.5 ps, cooled it to 1400 K in 9 ps and then to 100 K, and relaxed it. r²SCAN at 500 eV (PAW, Γ point, dipole correction) then relaxed it for up to 12 steps, towards 0.12 eV/Å. Atoms tagged 0 stayed where the potentials put them, and those tagged 2 moved as one body. The undoped stacks' and crystalline oxides' values were calculated beforehand in the DFT code, with the same PAW files. A threshold shift is the vacuum step of a blank, which is the same stack with a layer of HfO₂, less this stack's.", "check_against_measurements": "This method missed its check: for six elements, differences between mean shifts were 0.32 V off, where 0.25 was allowed and predicting no change gives 0.44. That supports a large change's direction, and not its size. The other quantities are unchecked. Measured with Y alone, in other stacks: −0.14 V for 0.1 nm of its oxide, and −0.22 V for 0.7 nm (Zheng et al., IEEE Transactions on Electron Devices, 2022).", "limits": "There is no silicon channel, gate metal or fixed charge, and the layer was put at the interface by hand. The potentials have no explicit long-range electrostatics. PET-MAD's energies favour large dipoles more than r²SCAN's do, so it probably exaggerates differences between layers. The slab's free faces can set its gap. The melt's height is fixed by an assumed volume for each oxide, which the added thickness mostly repeats.", "note": "This is one small glass. Its step scatters from glass to glass by 0.6 to 1.2 V, depending on the layer, so only the mean of many is a prediction. A state's shares are as the DFT code divides it among the atoms, and another division would give other shares.", "zero_of_the_shifts": "The blank only adds HfO₂ to HfO₂, which should shift nothing, yet its vacuum step lies 0.26 ± 0.05 V from that of the stack with no layer, for an unknown cause. So the zero of these shifts is unsure by about that much, and those from the blank were mostly more negative than the measured ones.", "threshold_shift_of_all_cells_V": {"mean": -0.357, "standard_error": 0.072, "cells": 128, "mean_from_the_stack_with_no_layer": -0.092}, "r2SCAN": {"vacuum_step_hafnia_less_silica_eV": -3.275, "slab_gap_eV": 2.708, "highest_filled_state_shares": {"O": 0.96, "Si": 0.03, "Hf": 0.0, "Y": 0.01, "La": 0.0}, "lowest_empty_state_shares": {"O": 0.41, "Si": 0.0, "Hf": 0.57, "Y": 0.01, "La": 0.01}, "threshold_shift_V": 1.331, "largest_force_left_eV_per_angstrom": 0.068, "dopants": {"La": {"effective_coordination_number": 4.62, "oxygen_bond_angstrom": 2.424, "share_of_its_oxygens_on_Si": 0.45, "share_of_its_oxygens_on_Hf": 0.73}, "Y": {"effective_coordination_number": 5.25, "oxygen_bond_angstrom": 2.255, "share_of_its_oxygens_on_Si": 0.59, "share_of_its_oxygens_on_Hf": 0.59}}, "Si_O_Si_bridges": 37, "oxygens_on_one_Si": 22, "O_O_bonds": 0}, "structure_from_the_learned_potentials": {"cell_angstrom": [10.5, 10.5, 30.0], "elements": "O O O O O Si Si O Si Si Si Si O O O O O O Si O O O Si O Si Si O Si Si O O O O O O Si O O O O Si O O O O Si Si Si O O O Si Si Si O O O O O O O Si O O O Si O O Si Si O O Hf Hf O Hf Hf O Hf O O O O O Hf O O O O Hf O O Hf Hf Hf Hf Hf O Hf O O Hf Hf O O O O O O O O Hf O O Hf O Hf O O O O O Hf O O Hf O O O O O Hf O O O O Hf O Hf O O O Hf O O O O Y O La Y Y O O O O La Y O O O Y O Y", "tags": "11100010101011010011110001001100010111001110101101010011110111000111000021212112221112111112212111112221211122222222222121111112212221112112122211111111111111111111", "positions_angstrom": [[7.59, 0.576, 10.347], [1.016, 7.931, 9.709], [3.704, 0.764, 17.293], [3.056, 2.138, 5.593], [9.836, 2.84, 7.886], [6.588, 8.017, 8.843], [6.901, 2.465, 16.418], [6.633, 6.939, 7.639], [2.64, 8.212, 9.612], [5.746, 5.693, 7.151], [6.098, 3.65, 11.446], [9.728, 3.36, 6.332], [9.588, 9.524, 10.734], [2.488, 6.601, 15.61], [7.892, 8.933, 8.688], [9.571, 4.993, 13.57], [4.562, 0.267, 6.76], [6.863, 2.815, 7.826], [7.673, 6.4, 10.862], [2.423, 3.135, 11.692], [7.093, 2.534, 12.105], [6.475, 7.33, 10.303], [1.737, 2.535, 6.427], [1.404, 1.349, 7.503], [3.181, 6.99, 7.006], [0.042, 6.645, 9.97], [0.522, 5.616, 8.835], [4.098, 9.515, 7.627], [8.703, 6.56, 16.775], [4.749, 6.694, 14.315], [2.936, 9.624, 8.779], [5.341, 8.984, 8.516], [10.031, 4.957, 6.457], [0.112, 1.928, 12.463], [1.696, 6.51, 6.605], [1.38, 1.876, 11.45], [3.344, 8.304, 11.026], [2.552, 8.176, 13.747], [3.284, 7.019, 8.641], [5.412, 4.876, 8.512], [4.682, 0.159, 16.088], [0.742, 1.79, 9.946], [7.067, 4.887, 11.055], [1.871, 3.975, 7.195], [4.898, 4.098, 12.451], [6.883, 3.196, 6.231], [9.734, 6.392, 12.823], [3.271, 3.941, 12.846], [3.531, 8.483, 6.504], [10.296, 7.71, 13.618], [0.426, 2.668, 5.471], [3.174, 6.684, 14.065], [5.512, 3.273, 8.626], [0.095, 1.511, 8.458], [8.899, 6.57, 9.797], [7.688, 6.388, 15.586], [0.212, 6.188, 11.515], [7.249, 3.106, 14.974], [6.562, 4.777, 6.102], [5.692, 0.203, 12.179], [9.365, 5.075, 17.178], [8.647, 10.079, 9.564], [9.449, 0.382, 8.361], [4.343, 6.039, 6.426], [8.344, 2.953, 5.624], [7.123, 0.823, 11.905], [5.448, 2.902, 10.175], [2.738, 5.479, 13.06], [0.892, 5.282, 7.297], [4.426, 1.811, 6.384], [4.299, 2.592, 7.807], [5.72, 2.302, 5.536], [7.356, 1.705, 24.099], [0.37, 2.398, 20.53], [2.103, 0.561, 24.518], [0.59, 7.768, 20.439], [3.855, 1.712, 24.098], [7.499, 9.428, 18.951], [10.196, 3.124, 17.083], [2.1, 5.815, 24.526], [0.352, 2.965, 22.52], [9.103, 8.255, 24.468], [5.676, 6.68, 19.954], [2.076, 3.935, 20.794], [3.812, 7.71, 20.448], [5.607, 0.561, 24.522], [9.784, 7.77, 16.488], [0.444, 1.225, 17.712], [2.166, 9.204, 20.817], [7.385, 2.797, 20.457], [0.089, 9.231, 19.138], [0.35, 5.49, 22.712], [3.85, 6.965, 24.096], [0.964, 8.214, 15.256], [9.103, 9.623, 22.99], [3.903, 2.692, 20.468], [7.23, 7.917, 20.213], [5.541, 4.016, 20.911], [9.16, 5.388, 19.341], [0.029, 3.729, 19.121], [9.1, 5.813, 24.529], [0.352, 1.708, 24.099], [5.604, 9.626, 22.993], [5.657, 1.632, 19.979], [5.602, 5.817, 24.526], [5.61, 9.179, 20.837], [8.012, 6.832, 18.301], [9.038, 1.583, 20.369], [7.355, 0.24, 22.701], [5.602, 3.003, 24.473], [9.104, 3.0, 24.482], [2.102, 9.629, 22.99], [2.099, 8.256, 24.462], [0.352, 8.216, 22.509], [7.353, 6.962, 24.098], [0.352, 0.243, 22.704], [9.102, 4.372, 23.007], [7.362, 2.963, 22.52], [5.599, 8.257, 24.468], [3.862, 3.826, 18.854], [3.853, 8.217, 22.51], [8.255, 2.079, 17.277], [1.982, 4.871, 18.871], [3.351, 6.388, 18.607], [10.352, 2.57, 15.241], [3.767, 7.612, 16.991], [0.476, 6.287, 19.014], [7.357, 8.212, 22.512], [3.852, 5.489, 22.713], [3.87, 8.874, 18.815], [3.856, 0.243, 22.706], [5.603, 4.377, 23.004], [2.104, 3.002, 24.474], [8.308, 0.538, 13.0], [2.183, 1.475, 20.164], [6.112, 0.988, 16.387], [0.351, 6.964, 24.096], [9.064, 7.081, 20.657], [5.491, 5.01, 18.598], [9.101, 0.556, 24.52], [2.203, 6.639, 20.865], [7.355, 5.489, 22.712], [2.1, 4.376, 23.002], [3.854, 2.965, 22.516], [3.943, 0.249, 14.687], [9.014, 4.166, 20.999], [0.53, 10.094, 14.892], [9.006, 2.93, 13.54], [8.231, 6.855, 12.301], [2.036, 1.653, 15.344], [5.54, 10.306, 18.781], [10.244, 10.065, 12.66], [1.611, 3.849, 17.187], [7.378, 4.267, 19.091], [5.277, 6.171, 17.008], [5.109, 9.16, 16.581], [9.261, 10.106, 17.47], [3.796, 9.748, 12.503], [5.939, 3.636, 17.029], [2.068, 8.825, 16.892], [3.224, 3.186, 14.255], [2.022, 10.267, 18.669], [2.031, 0.462, 11.975], [6.05, 5.182, 15.171]]}, "structure_after_r2SCAN": {"cell_angstrom": [10.5, 10.5, 30.0], "elements": "O O O O O Si Si O Si Si Si Si O O O O O O Si O O O Si O Si Si O Si Si O O O O O O Si O O O O Si O O O O Si Si Si O O O Si Si Si O O O O O O O Si O O O Si O O Si Si O O Hf Hf O Hf Hf O Hf O O O O O Hf O O O O Hf O O Hf Hf Hf Hf Hf O Hf O O Hf Hf O O O O O O O O Hf O O Hf O Hf O O O O O Hf O O Hf O O O O O Hf O O O O Hf O Hf O O O Hf O O O O Y O La Y Y O O O O La Y O O O Y O Y", "tags": "11100010101011010011110001001100010111001110101101010011110111000111000021212112221112111112212111112221211122222222222121111112212221112112122211111111111111111111", "positions_angstrom": [[7.586, 0.562, 10.308], [1.04, 7.923, 9.769], [3.557, 0.534, 17.171], [3.056, 2.138, 5.593], [9.836, 2.84, 7.886], [6.588, 8.017, 8.843], [6.762, 2.247, 16.262], [6.633, 6.939, 7.639], [2.658, 8.204, 9.609], [5.746, 5.693, 7.151], [6.17, 3.618, 11.378], [9.728, 3.36, 6.332], [9.592, 9.509, 10.717], [2.147, 6.374, 15.358], [7.892, 8.933, 8.688], [9.611, 4.889, 13.556], [4.562, 0.267, 6.76], [6.863, 2.815, 7.826], [7.678, 6.354, 10.793], [2.594, 3.043, 11.598], [7.126, 2.492, 12.061], [6.475, 7.309, 10.298], [1.737, 2.535, 6.427], [1.404, 1.349, 7.503], [3.181, 6.99, 7.006], [0.052, 6.64, 9.964], [0.522, 5.616, 8.835], [4.098, 9.515, 7.627], [8.502, 6.356, 16.611], [4.462, 6.672, 14.533], [2.936, 9.624, 8.779], [5.341, 8.984, 8.516], [10.031, 4.957, 6.457], [0.382, 1.939, 12.624], [1.696, 6.51, 6.605], [1.475, 1.829, 11.417], [3.414, 8.237, 11.0], [2.424, 8.15, 13.655], [3.284, 7.019, 8.641], [5.412, 4.876, 8.512], [4.514, -0.002, 15.929], [0.691, 1.797, 9.984], [7.141, 4.807, 10.9], [1.871, 3.975, 7.195], [5.024, 4.138, 12.43], [6.883, 3.196, 6.231], [9.683, 6.281, 12.78], [3.37, 3.956, 12.712], [3.531, 8.483, 6.504], [10.194, 7.642, 13.529], [0.426, 2.668, 5.471], [2.959, 6.632, 13.919], [5.512, 3.273, 8.626], [0.095, 1.511, 8.458], [8.913, 6.617, 9.772], [7.527, 6.155, 15.388], [0.179, 6.102, 11.489], [7.214, 2.926, 14.87], [6.562, 4.777, 6.102], [5.782, 0.119, 12.234], [9.164, 4.857, 17.003], [8.655, 10.069, 9.545], [9.449, 0.382, 8.361], [4.343, 6.039, 6.426], [8.344, 2.953, 5.624], [7.176, 0.781, 11.871], [5.434, 2.864, 10.17], [2.794, 5.486, 12.786], [0.892, 5.282, 7.297], [4.426, 1.811, 6.384], [4.299, 2.592, 7.807], [5.72, 2.302, 5.536], [7.182, 1.222, 23.865], [0.252, 1.945, 20.123], [1.929, 0.079, 24.284], [0.423, 7.426, 20.185], [3.681, 1.229, 23.865], [7.363, 9.149, 18.784], [10.004, 2.969, 17.013], [1.926, 5.332, 24.292], [0.178, 2.482, 22.286], [8.929, 7.772, 24.234], [5.515, 6.308, 19.798], [1.911, 3.517, 20.579], [3.669, 7.327, 20.169], [5.433, 0.078, 24.288], [9.563, 7.595, 16.385], [0.235, 1.131, 18.031], [2.041, 8.762, 20.585], [7.224, 2.461, 20.197], [-0.046, 8.969, 18.996], [0.176, 5.008, 22.478], [3.676, 6.482, 23.862], [0.767, 8.075, 15.216], [8.929, 9.14, 22.756], [3.744, 2.324, 20.221], [7.053, 7.581, 19.985], [5.384, 3.63, 20.696], [8.943, 5.112, 19.182], [-0.131, 3.551, 19.018], [8.926, 5.33, 24.295], [0.178, 1.225, 23.865], [5.43, 9.143, 22.759], [5.498, 1.291, 19.729], [5.428, 5.334, 24.292], [5.441, 8.798, 20.623], [7.792, 6.572, 18.133], [8.857, 1.236, 20.13], [7.181, -0.243, 22.467], [5.428, 2.521, 24.239], [8.929, 2.517, 24.248], [1.928, 9.146, 22.756], [1.925, 7.773, 24.228], [0.178, 7.734, 22.275], [7.179, 6.479, 23.864], [0.178, -0.24, 22.47], [8.928, 3.889, 22.773], [7.188, 2.48, 22.286], [5.425, 7.775, 24.234], [3.662, 3.536, 18.663], [3.679, 7.734, 22.276], [8.055, 1.876, 17.219], [1.829, 4.647, 18.768], [3.226, 6.081, 18.309], [10.179, 2.249, 15.244], [3.686, 7.303, 16.635], [0.254, 6.028, 18.748], [7.183, 7.729, 22.278], [3.678, 5.007, 22.479], [3.793, 8.538, 18.587], [3.682, -0.24, 22.472], [5.428, 3.895, 22.77], [1.93, 2.52, 24.24], [8.436, 0.545, 12.889], [2.14, 1.04, 20.029], [5.974, 0.775, 16.223], [0.177, 6.481, 23.862], [8.898, 6.782, 20.467], [5.302, 4.695, 18.397], [8.927, 0.074, 24.286], [2.04, 6.189, 20.508], [7.18, 5.006, 22.478], [1.926, 3.893, 22.768], [3.68, 2.482, 22.283], [3.781, 0.24, 14.544], [8.742, 3.84, 20.779], [0.437, 9.982, 14.917], [9.028, 2.816, 13.472], [8.171, 6.706, 12.282], [1.972, 1.778, 15.134], [5.4, 9.982, 18.562], [10.35, 9.974, 12.61], [1.425, 3.592, 17.018], [7.193, 3.984, 18.86], [5.237, 5.936, 16.881], [4.921, 8.972, 16.317], [9.096, 9.982, 17.45], [3.837, 9.695, 12.437], [5.714, 3.378, 16.801], [1.982, 8.509, 16.785], [3.329, 3.324, 14.186], [1.946, 9.918, 18.49], [2.083, 0.365, 11.828], [5.864, 4.95, 15.005]]}, "run_times": ["melt and quench of 2 cells with the learned potential PET-MAD, 64 runs (164 atoms): 2,254 to 5,238 s each on 4 vCPUs (AMD EPYC, Intel Xeon).", "r²SCAN relaxation, 128 runs (164 atoms): 128 to 759 s each on 16 vCPUs (AMD EPYC, Intel Xeon).", "HSE06 single point, 4 runs (164 atoms): 476 to 512 s each on 16 vCPUs (AMD EPYC)."]}